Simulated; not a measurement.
{"formula": "CaCdSnO4", "space_group": "Imma", "property": "band gap", "method": {"name": "HSE06, without phonons or spin–orbit coupling, but for the values that name the coupling", "program": "dft", "known_error": "In our tests on 31 oxides and halides of Zn, Cd, Ga, In, Ge, Sn or Sb, HSE06's gap was nearly always narrower than the measured one, by 0.55 eV on average."}, "notes": ["The change that spin–orbit coupling makes to the gap is from HSE06 made self-consistent with it.", "Coordinates of k are in the reciprocal axes of the conventional cell."], "values": {"band_gap_eV": 2.99, "gap_type": "indirect", "valence_top_at": "zone-boundary point k = (0.5, 0, 0.5)", "conduction_bottom_at": "Γ", "least_direct_gap_eV": 3.08, "least_direct_gap_at": "Γ", "band_gap_with_spin_orbit_eV": 2.99, "least_direct_gap_with_spin_orbit_eV": 3.08}, "structure": {"cell": {"a": 6.405, "b": 6.526, "c": 9.634}, "sites": [["Ca", "4e", 0, 0.25, 0.6128], ["Cd", "4a", 0, 0, 0], ["Sn", "4c", 0.25, 0.25, 0.25], ["O", "8h", 0, 0.0353, 0.2478], ["O", "8i", 0.2418, 0.25, 0.0382]], "relaxed_in": "r²SCAN", "starting_structure": "a calculated one from the Alexandria database"}, "ground_state": {"method": "r²SCAN", "program": "dft", "energy_above_hull_meV_per_atom": 54, "band_gap_eV": 2.01, "band_gap_with_spin_orbit_eV": 2.01, "magnetic_order": "none"}, "run_times": {"this_property": ["HSE06 single point with band energies, 2 runs (14 atoms): 8 s (16 k-points, bands at 1 k-point) and 13 s (48 k-points, bands at 3 k-points) on 16 vCPUs.", "HSE06+SOC single point with band energies (14 atoms, 16 k-points, bands at 1 k-point): 70 s on 16 vCPUs (Intel Xeon).", "Together these used 24 vCPU-minutes."]}}